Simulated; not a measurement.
{"formula": "Cs2In2Br5", "space_group": "Ima2", "property": "orbital make-up of the electronic states", "method": {"name": "r²SCAN+rVV10, with Löwdin's projections of the states", "program": "our DFT code", "known_error": "In our tests on 61 crystals, our DFT code and VASP agreed within 0.05 eV on a centre and 1 point on a share nine times in ten, but another choice of orbitals often changes a share by 10 to 60% of itself, and typically moves a centre by 0.1 eV, or by 0.3 for an early metal's d and 0.7 for a metal's p."}, "notes": ["Our DFT code projects the states on free atoms' orbitals, made orthogonal by Löwdin's method, and our own script averages over energy, so counts and shares are approximate.", "A shell's centre is the mean energy of the middle 80% of its filled states, over all its element's atoms, and its marks are the means around their 10% and 90% points. Its count includes its share of the bonds, so a formally empty shell has one too.", "Energies are from the Fermi level, and states are counted down to −17 eV. A shell may have gaps between its marks, so its centre is a mean and needn't be a level. Weight in a distant band can pull a mark far out, and the centre too.", "Densities of states are of both spins, and are converged to about 5%, except beside narrow peaks and in dips. Those at the Fermi level are averaged over about 0.1 eV, so beside a steep edge they take in its tail.", "The empty d shell of Cs isn't projected on, though those of Ca, Sr and Ba are. So the other atoms' figures take in part of that weight, and can read up to about a fifth higher than they would beside one of those three.", "The rest of the states lies in shells that aren't named, such as most elements' outer s, or in no orbital, as between the atoms. Most metals' empty p shells aren't projected on, so their neighbours' counts and shares take in part of that weight.", "These states are calculated without spin–orbit coupling, which would split Br 4p, Cs 5p and In 5p."], "caution": "The crystal's structure or ground state is in some doubt; see the notes after the results.", "values": {"filled_shells": {"Cs 5p": {"electrons_per_atom": 6.0, "centre_eV": -9.42, "lower_mark_eV": -9.5, "upper_mark_eV": -9.4}, "In 5s": {"electrons_per_atom": 1.6, "centre_eV": -4.37, "lower_mark_eV": -8.5, "upper_mark_eV": -1.0}, "In 5p": {"electrons_per_atom": 1.2, "centre_eV": null, "lower_mark_eV": null, "upper_mark_eV": -2.0}, "Br 4p": {"electrons_per_atom": 5.5, "centre_eV": -3.79, "lower_mark_eV": -5.6, "upper_mark_eV": -3.0}}, "states_at_the_fermi_level_per_eV_per_atom": 0.09, "mean_states_per_eV_per_atom_in_ranges_from_the_fermi_level": {"−1.5 to 0 eV": 0.074, "−0.3 to 0 eV": 0.082, "0 to 0.3 eV": 0.11, "0 to 1.5 eV": 0.072}, "shares_at_the_fermi_level_percent": {"In 5s": 46, "Br 4p": 32, "In 5p": 15, "the rest": 8}, "states_at_the_fermi_level_per_eV_per_atom_of_its_element": {"In 5s": 0.19, "In 5p": 0.059, "Br 4p": 0.052}}, "structure": {"cell": {"a": 23.971, "b": 7.805, "c": 7.806}, "sites": [["Cs", "8c", 0.1122, -0.0088, 0], ["In", "4a", 0, 0, 0.5019], ["In", "4b", 0.25, 0.4975, -0.0108], ["Br", "4b", 0.25, 0.6547, 0.3341], ["Br", "8c", -0.0005, 0.75, 0.252], ["Br", "8c", 0.1208, 0.0018, 0.5007]], "relaxed_in": "r²SCAN+rVV10", "starting_structure": "a calculated one from the Alexandria database"}, "ground_state": {"method": "r²SCAN+rVV10", "program": "our DFT code", "energy_above_hull_meV_per_atom": 66, "magnetic_order": "none"}, "notes_on_the_results": {"notes": ["Part of In 5p lies far down, among the s bands, which pull its lower mark down to −16.3 eV, and can pull its centre too, which comes out at −6.78 eV, so neither is given as a value.", "Within 1.5 eV of the Fermi level the density of states, per eV and atom and averaged over about 0.1 eV, is highest (0.16) at the upper end of that range. Within 1.5 eV of the Fermi level it is lowest (0.029) at +1.30 eV.", "The remaining notes are on the crystal's structure and ground state.", "The crystal's relaxation moved far from the starting structure."]}, "run_times": {"this_property": ["Our DFT code, r²SCAN+rVV10 single point with density of states (18 atoms, 5×5×5 k-mesh, 9×9×9 k-mesh for the density of states): 4.6 min on 16 vCPUs (Intel Xeon)."]}}